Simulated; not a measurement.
{"formula": "HgSe0.5Te0.5", "space_group": "P3_221", "property": "random alloy", "of": {"alloy": "HgSe1-xTex", "x": 0.5}, "method": {"name": "r²SCAN+rVV10 on a special quasirandom cell of 84 atoms, at 0 K and without the entropy of mixing; the gap is HSE06's without spin–orbit coupling, self-consistent on one k-point, plus what a dense mesh adds in the end members, and with degenerate band edges averaged", "program": "The DFT code, and icet 4.0 for the arrangement", "known_error": "In our tests on 150 semiconductors to which it gave 1 to 4 eV, HSE06 missed the measured gap by 0.3 eV on average, and was up to about 1 eV too narrow in ionic ones; in 15 alloys, mostly of tetrahedral semiconductors, its bowing was 0.2 eV off on average."}, "notes": ["The distances are means over each shared site's 2 nearest atoms.", "Coordinates of k are in the reciprocal axes of the conventional cell."], "structure": {"cell": {"a": 4.446, "c": 10.035}, "sites": [["Hg", "3a", 0.3175, 0, "2/3"], [{"Se": 0.5, "Te": 0.5}, "3b", 0.4799, 0, "1/6"]], "relaxed_in": "r²SCAN+rVV10", "starting_structure": "one between the relaxed HgSe and HgTe, both begun in the structure of HgSe, which is a calculated one from the Materials Project"}, "values": {"band_gap_eV": 1.15, "band_gap_with_spin_orbit_eV": 1.11, "gap_type": "indirect", "valence_top_at": "near k = (0.04, 0, 0.44)", "conduction_bottom_at": "Γ", "least_direct_gap_eV": 1.29, "gaps_to_the_conduction_edge_at_other_points_eV": {"M": 1.34}, "bowing_at_this_x_eV": 0.23, "end_members_gaps_in_this_structure_eV": {"HgSe": 1.42, "HgTe": 1.0}, "mixing_energy_meV_per_atom": 10.3, "interaction_parameter_eV_per_shared_site": 0.082, "formation_energy_eV_per_atom": -0.193, "density_g_per_cm3": 8.81, "volume_Å3_per_atom": 28.63, "volume_above_vegards_law_percent": 0.8, "mean_nearest_neighbour_distances_Å": {"Hg–Se": 2.55, "Hg–Te": 2.7}}, "ground_state": {"method": "r²SCAN+rVV10", "program": "dft", "energy_above_hull_meV_per_atom": 15}, "notes_on_the_results": {"notes": ["The gap with spin–orbit coupling is HSE06's, less the 0.04 eV that the coupling takes from r²SCAN+rVV10's gap in this cell.", "Among measured and predicted phases the hull is of HgSe (P3_221) and HgTe (F-43m), and lies 5 meV per atom below the end members in this structure, from which the mixing energy is taken.", "The structure is the supercell's average, in HgSe's symmetry, and the atoms lie up to 0.17 Å from its sites. A learned potential took the relaxation's first steps, and DFT finished it.", "The formation energy is relative to solid Hg, trigonal Te and trigonal Se.", "The HgSe on the hull lies 24 meV per atom below its usual form, which is in space group F-43m (COD 9000047).", "Another structure of this formula, one from Alexandria in space group I-42d, lies 2 meV per atom above the crystal, which counts as a tie, and its volume is about 11% larger."]}, "run_times": {"this_property": ["r²SCAN+rVV10 single point, 2 runs (6 atoms): 5 s (50 k-points) and 15 s (75 k-points, spin-polarised) on 4 vCPUs (AMD EPYC).", "r²SCAN+rVV10 relaxation (6 atoms, 75 k-points, 7 steps): 17 s on 4 vCPUs (AMD EPYC).", "r²SCAN+rVV10 relaxation (6 atoms, 243 k-points, 5 steps): 5 s on 16 vCPUs (AMD EPYC).", "r²SCAN+rVV10 single point with band energies, 4 runs (6 atoms, 81 k-points): from 11 s (bands at 9 k-points) to 22 s (bands at 69 k-points) on 4 vCPUs (AMD EPYC), summing to 61 s.", "r²SCAN+rVV10+SOC single point with band energies (6 atoms, 50 k-points, bands at 9 k-points): 17 s on 4 vCPUs (AMD EPYC).", "The learned potential PET-MAD, first guess at the structure, which DFT may not use (6 atoms): 9 s on 4 vCPUs (AMD EPYC).", "r²SCAN+rVV10 single point, 4 runs (6 atoms): from 13 s (75 k-points, spin-polarised) to 21 s (112 k-points) on 4 vCPUs (Intel Xeon), summing to 70 s.", "r²SCAN+rVV10 relaxation, 2 runs (6 atoms): 25 s (75 k-points, 7 steps) and 26 s (144 k-points, 6 steps) on 4 vCPUs (Intel Xeon).", "r²SCAN+rVV10 relaxation, 2 runs: 10 s (6 atoms, 243 k-points, 2 steps) and 8.4 min (84 atoms, 2×2×2 k-mesh, 7 steps) on 16 vCPUs (Intel Xeon).", "r²SCAN+rVV10 single point with band energies, 6 runs (6 atoms): from 8 s (14 k-points, bands at 5 k-points) to 36 s (144 k-points, bands at 113 k-points) on 4 vCPUs (Intel Xeon), summing to 85 s.", "r²SCAN+rVV10 single point with band energies (84 atoms, 1 k-point, bands at 6 k-points): 2.4 min on 16 vCPUs (Intel Xeon).", "The learned potential PET-MAD, relaxations of the shaken end members, with the choice of their supercell (84 atoms): 38 s on 4 vCPUs (Intel Xeon).", "HSE06 single point with band energies, 4 runs (6 atoms, bands at 5 k-points): from 32 s (14 k-points) to 72 s (144 k-points) on 16 vCPUs (Intel Xeon), summing to 3.9 min.", "icet and the learned potential PET-MAD, search for a special quasirandom structure, and its relaxation to start DFT from (84 atoms): 74 s on 4 vCPUs (AMD EPYC).", "r²SCAN+rVV10+SOC single point with band energies, 2 runs (6 atoms, 14 k-points, bands at 5 k-points): 22 to 23 s each on 4 vCPUs (Intel Xeon).", "r²SCAN+rVV10+SOC single point with band energies (84 atoms, 1 k-point, bands at 2 k-points): 5.0 min on 16 vCPUs (Intel Xeon).", "HSE06 single point with unfolded bands (84 atoms, 1 k-point, bands at 3 k-points): 1.8 h on 32 vCPUs (Intel Xeon).", "Together these used 63 vCPU-hours.", "Of these, the runs added for a random alloy's supercell (methods run: r²SCAN+rVV10, a learned potential, HSE06, r²SCAN+rVV10+SOC) used 63 vCPU-hours.", "A calculation may also rest on runs that weren't added for it.", "Its runs, timed or not, include those on its pure end members."]}}